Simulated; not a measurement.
{"formula": "Sc5Ni4Al", "space_group": "P4/mmm", "property": "orbital make-up of the electronic states", "method": {"name": "r²SCAN, with Löwdin's projections of the states", "program": "our DFT code", "known_error": "In our tests on 61 crystals, our DFT code and VASP agreed within 0.05 eV on a centre and 1 point on a share nine times in ten, but another choice of orbitals often changes a share by 10 to 60% of itself, and typically moves a centre by 0.1 eV, or by 0.3 for an early metal's d and 0.7 for a metal's p."}, "notes": ["Our DFT code projects the states on free atoms' orbitals, made orthogonal by Löwdin's method, and our own script averages over energy, so counts and shares are approximate.", "A shell's centre is the mean energy of the middle 80% of its filled states, over all its element's atoms, and its marks are the means around their 10% and 90% points. Its count includes its share of the bonds, so a formally empty shell has one too.", "Energies are from the Fermi level, and states are counted down to −12 eV, or −17 for Sc 3d and Al 3p. A shell may have gaps between its marks, so its centre is a mean and needn't be a level. Weight in a distant band can pull a mark far out, and the centre too.", "Densities of states are of both spins, and are converged to about 5%, except beside narrow peaks and in dips. Those at the Fermi level are averaged over about 0.1 eV, so beside a steep edge they take in its tail.", "The rest of the states lies in shells that aren't named, such as most elements' outer s, or in no orbital, as between the atoms. Most metals' empty p shells aren't projected on, so their neighbours' counts and shares take in part of that weight.", "The d shell of Sc is wide enough to take in part of the neighbours' states, so its weight in the filled states and at the Fermi level can be too high."], "values": {"filled_shells": {"Sc 3d": {"electrons_per_atom": 1.9, "centre_eV": -2.13, "lower_mark_eV": -3.8, "upper_mark_eV": -0.4}, "Ni 3d": {"electrons_per_atom": 8.9, "centre_eV": -2.09, "lower_mark_eV": -2.9, "upper_mark_eV": -1.2}, "Al 3p": {"electrons_per_atom": 2.5, "centre_eV": -2.47, "lower_mark_eV": -5.6, "upper_mark_eV": -0.6}}, "states_at_the_fermi_level_per_eV_per_atom": 0.63, "mean_states_per_eV_per_atom_in_ranges_from_the_fermi_level": {"−1.5 to 0 eV": 0.64, "−0.3 to 0 eV": 0.65, "0 to 0.3 eV": 0.61, "0 to 1.5 eV": 0.93}, "shares_at_the_fermi_level_percent": {"Sc 3d": 44, "Ni 3d": 30, "Al 3p": 4, "the rest": 21}, "states_at_the_fermi_level_per_eV_per_atom_of_its_element": {"Sc 3d": 0.55, "Ni 3d": 0.48, "Al 3p": 0.27}}, "structure": {"cell": {"a": 3.161, "c": 16.364}, "sites": [["Sc", "1a", 0, 0, 0], ["Sc", "2g", 0, 0, 0.1923], ["Sc", "2g", 0, 0, 0.3827], ["Ni", "2h", 0.5, 0.5, 0.0963], ["Ni", "2h", 0.5, 0.5, 0.2906], ["Al", "1d", 0.5, 0.5, 0.5]], "relaxed_in": "r²SCAN", "starting_structure": "a calculated one from the Alexandria database"}, "ground_state": {"method": "r²SCAN", "program": "our DFT code", "energy_above_hull_meV_per_atom": 22, "magnetic_order": "none"}, "notes_on_the_results": {"notes": ["Within 1.5 eV of the Fermi level the density of states, per eV and atom and averaged over about 0.1 eV, is highest (1.71) at +1.20 eV. It stays above half of that from +0.78 to +1.38 eV. Within 1.5 eV of the Fermi level it is lowest (0.42) at −0.90 eV."]}, "run_times": {"this_property": ["Our DFT code, r²SCAN single point with density of states (10 atoms, 363 k-points, 1,764-point k-mesh for the density of states): 16 s on 16 vCPUs (AMD EPYC)."]}}